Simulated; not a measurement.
{"formula": "Li2Mg3NpS6", "space_group": "C2/m", "property": "magnetic ground state among collinear orders", "method": {"name": "r²SCAN", "program": "dft", "known_error": "On compounds of Ce, Yb and the actinides in our tests, it told rightly whether a magnet has a net moment or is an antiferromagnet in 29 of 41, and gave moments to 30 of 43 that have no magnetic order."}, "notes": ["The moments are spins alone, and a site's is that within a sphere whose radius is about 0.4 of its atom's shortest bond.", "The values with spin–orbit coupling rest on a further run, with no atom moved and the spins started along c. All the others leave it out. A small change in an actinide's spin doesn't show that the coupling matters little.", "A partly filled 5f shell has several states in r²SCAN, and a calculation can end in one that is up to 0.1 eV per atom above the lowest, with another gap and another ranking of the magnetic orders.", "The moments on neptunium are the spins alone, without the orbital moment, which opposes the spin and is usually as large or larger. The real moments on neptunium, and their order, may be quite different, or they may vanish.", "The fillings of the 5f orbitals in these states weren't compared, so some of the difference between them may not be a coupling of the spins.", "r²SCAN puts the filled 5f levels of neptunium too high and the empty ones too low, so the real gap may be much wider than r²SCAN's.", "With spin–orbit coupling a gap in r²SCAN is usually too narrow, so it needn't be nearer the real one than the gap without."], "caution": "Some of these results are doubtful; see the notes after them.", "values": {"magnetic_order": "antiferromagnetic", "kind_of_order_is_decided_in_this_method": true, "net_moment_μB_per_formula_unit": 0.0, "site_moments_μB": {"Np": [2.92, -2.92]}, "with_spin_orbit": {"sizes_of_spin_moments_μB": {"Np": 2.77}}, "without_it_on_the_same_k_points": {"sizes_of_spin_moments_μB": {"Np": 2.92}}, "list_of_orders": [{"order": "the ground state's order (spins opposed in 2/3 of the Np–Np pairs at 6.47 Å and none at 6.53 Å)", "energy_meV_per_magnetic_atom": -148}, {"order": "spins opposed in 2/3 of the Np–Np pairs at 6.47 Å and all at 6.53 Å", "energy_meV_per_magnetic_atom": -148}, {"order": "parallel spins", "energy_meV_per_magnetic_atom": 0}, {"order": "spins opposed in none of the Np–Np pairs at 6.47 Å and all at 6.53 Å", "energy_meV_per_magnetic_atom": 2.1}]}, "structure": {"cell": {"a": 6.48, "b": 11.216, "c": 6.511, "beta": 109.46}, "sites": [["Li", "4g", 0, 0.166, 0], ["Mg", "2c", 0, 0, 0.5], ["Mg", "4h", 0, 0.3339, 0.5], ["Np", "2b", 0, 0.5, 0], ["S", "4i", 0.2525, 0, 0.2564], ["S", "8j", 0.2472, 0.1664, 0.7384]], "relaxed_in": "r²SCAN", "starting_structure": "a calculated one from the Alexandria database"}, "ground_state": {"method": "r²SCAN", "program": "dft", "energy_above_hull_meV_per_atom": 0}, "notes_on_the_results": {"notes": ["By their coarse meshes of k-points, the list's energies can be several meV off.", "Spins are opposed in 2/3 of the Np–Np pairs at 6.48 Å and in none at 6.51 Å. The spins form alternating (110) layers, 5.4 Å apart. With its spins parallel, the net moment is 3.00 μB per formula unit, which counts the spin outside the spheres too.", "This is the lowest state found from seven collinear starts. The list's distances and energies, per Np, are from rougher runs with fewer k-points, on the structure relaxed from parallel spins. With the two compared states relaxed and with the full k-points, this state lies 149 meV per Np below parallel spins. The list leaves out further states, from +0.3 up."]}}